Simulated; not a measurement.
{"material": "amorphous Hf₀.₇Nb₀.₃O₂.₁₅ on 4H-SiC", "family": "amorphous insulators on GaN and silicon carbide", "design": {"channel": "4H-SiC", "host": "Hf", "guest": "Nb", "share": 0.3, "nitrogen": 0}, "what": "band alignment of amorphous Hf₀.₇Nb₀.₃O₂.₁₅ on 4H-SiC(0001)", "method": "The line-up is the mean of 10 stacks in r²SCAN, and the insulator's edges are the median of 6 vibrating cells in dielectric-dependent PBE0. All were quenched with the learned potential PET-MAD. The channel's edges are HSE06's, with spin–orbit coupling. The code is our DFT code, but for the channel's lattice and spin–orbit shift and the permittivity, which are VASP's. The interfaces are abrupt, with no interlayer. A stack has a gap if r²SCAN gives it over 0.3 eV at its one k-point. The others are averaged in, and the barriers are unsound if they are the majority. The optical permittivity is from r²SCAN in VASP.", "check_against_measurements": {"summary": "Barriers for holes were compared with 18 photoemission values from three groups, mostly of simple oxides on GaN. A change of insulator within one group's values was 0.63 eV off, against 1.03 eV for predicting no change, but among the metal oxides alone it was hardly better than predicting no change. Barriers for electrons failed the same check (1.6 eV off, no better than no change), and oxynitrides, the interface's own dipole and the other properties are unchecked.", "properties": {"barrier for holes": {"bar": "missed, with an error in a change of 0.63 eV, where 0.5 was allowed and predicting no change gives 1.03", "least_change_taken_as_resolved": "0.65 eV"}}, "failed": {"barrier for electrons": "an error in a change of 1.63 eV, against a bar of 0.50 and 1.60 for predicting no change"}}, "known_limit": "Against 12 measured cases on GaN and SiC, ten of this method's conduction edges were within about 0.8 eV, as often high as low. MgO's was about 3 eV too low, and that of an oxide of Al and Ti 1.5 eV too high. So a change in the barrier for electrons between insulators was no better than predicting none.", "caveats": ["By our own rule, a cell is partly crystallised if its cations' strongest Bragg peak is over half a perfect crystal's. Glassy ones have 0.15 to 0.4 of it, and some lie between.", "The hybrid's gaps of these glasses can miss those of real films by about 2 eV either way. Silica's is 9.9 eV against a measured 8.9 (Afanas'ev and Stesmans, 2000), and MgO's barriers on GaN are 2.3 eV for holes and 0.1 for electrons, against a measured 1.2 and 2.8 (Supardan and colleagues, 2019)."], "against_photoemission": "This very pair wasn't compared. In the check's HfO₂ on 4H-SiC, the insulator's conduction edge over the channel's valence edge is 0.23 eV above one group's measured value, and the barrier for holes is 0.57 eV above one group's measured value. This design may miss by another amount.", "percent_of_stacks_with_a_gap": 100.0, "channel_gap_ev": 3.137, "values": {"electron_barrier_ev": 0.246, "hole_barrier_ev": 2.192, "insulator_gap_ev": 5.575, "density_g_cm3": 6.939, "optical_permittivity": 4.02}, "standard_errors_of_sampling": {"electron_barrier_ev": 0.081, "hole_barrier_ev": 0.122, "insulator_gap_ev": 0.135, "density_g_cm3": 0.181, "optical_permittivity": 0.114}, "partly_crystallised_but_counted_with_the_rest": {"stacks": "0 of 10", "cells_of_the_glass": "0 of 6"}, "definitions": "The barrier for holes is the channel's valence edge less the insulator's, and that for electrons is the insulator's conduction edge less the channel's. By our own rule, the glass's valence edge passes over one filled level for every 20 anions, which in oxides usually puts it 0.2 to 0.7 eV under the highest, and with nitrogen can put it further. Its conduction edge passes over up to as many empty levels that are spread over fewer than ten atoms.", "run_times": ["r²SCAN and HSE06 on the channel's crystal in our DFT code (8 atoms): 8 s on 16 vCPUs (Intel Xeon).", "melt, quench and vibrations of the glass with PET-MAD, 6 runs (104 atoms): 2,087 to 2,902 s each on 4 vCPUs (AMD EPYC).", "r²SCAN relaxation of the glass in our DFT code, 6 runs (104 atoms): 132 to 905 s each on 16 vCPUs (AMD EPYC, Intel Xeon).", "levels of the glass in our DFT code, once with HSE06 and twice with dielectric-dependent PBE0, 6 runs (104 atoms): 396 to 592 s each on 16 vCPUs (AMD EPYC, Intel Xeon).", "melt and quench of the insulator on the channel with PET-MAD, 10 runs (265 atoms): 1,234 to 2,702 s each on 16 vCPUs (AMD EPYC, Intel Xeon).", "r²SCAN relaxation of the stack in our DFT code, 10 runs (361 atoms): 233 to 558 s each on 16 vCPUs (AMD EPYC, Intel Xeon)."]}